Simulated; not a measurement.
{"formula": "Rb2CaCdCl6", "space_group": "Fm-3m", "property": "band gap", "method": {"name": "HSE06, without phonons or spin–orbit coupling, but for the values that name the coupling", "program": "dft"}, "structure": {"cell": {"a": 10.505}, "sites": [["Rb", "8c", 0.25, 0.25, 0.25], ["Ca", "4a", 0, 0, 0], ["Cd", "4b", 0.5, 0.5, 0.5], ["Cl", "24e", 0.2535, 0, 0]], "relaxed_in": "r²SCAN+rVV10", "starting_structure": "a calculated one from the Alexandria database"}, "values": {"band_gap_eV": 5.69, "gap_type": "direct", "valence_top_at": "Γ", "conduction_bottom_at": "Γ", "least_direct_gap_eV": 5.69, "band_gap_with_spin_orbit_eV": 5.67}, "ground_state": {"method": "r²SCAN+rVV10", "program": "dft", "energy_above_hull_meV_per_atom": 24, "band_gap_eV": 4.93, "magnetic_order": "none"}, "notes_on_the_results": {"notes": ["The gap with spin–orbit coupling is HSE06's, less the 0.02 eV that the coupling takes from the gap in r²SCAN on this structure."], "on_the_method": {"known_error": "In our tests on ten ionic halides to which it gave 4 to 6 eV, HSE06 was 1.1 to 2.6 eV narrower than the measured band gap."}}, "run_times": {"this_property": ["HSE06 single point with band energies (10 atoms, 16 k-points, bands at 2 k-points): 10 s on 16 vCPUs (Intel Xeon).", "r²SCAN single point, 2 runs (10 atoms): 4 s (3×3×3 k-mesh) and 7 s (5×5×5 k-mesh) on 4 vCPUs (Intel Xeon).", "r²SCAN single point with band energies, 2 runs (10 atoms, 3×3×3 k-mesh): 8 s (bands at 2 k-points) and 9 s (bands at 20 k-points) on 4 vCPUs (Intel Xeon).", "r²SCAN+SOC single point with band energies (10 atoms, 3×3×3 k-mesh, with a search for the band edges over many further k-points): 7 s on 16 vCPUs (Intel Xeon).", "Together these used 6.4 vCPU-minutes.", "Of these, the runs added for a study of the band edges with spin–orbit coupling (methods run: r²SCAN, r²SCAN+SOC) used 3.7 vCPU-minutes.", "A calculation may also rest on runs that weren't added for it."]}}